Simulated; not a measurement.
{"formula": "BiGaO3", "space_group": "P2_1/c", "property": "orbital make-up of the electronic states", "method": {"name": "r²SCAN, with Löwdin's projections of the states", "program": "our DFT code", "known_error": "In our tests on 61 crystals, our DFT code and VASP agreed within 0.05 eV on a centre and 1 point on a share nine times in ten, but another choice of orbitals often changes a share by 10 to 60% of itself, and typically moves a centre by 0.1 eV, or by 0.3 for an early metal's d and 0.7 for a metal's p."}, "notes": ["Our DFT code projects the states on free atoms' orbitals, made orthogonal by Löwdin's method, and our own script averages over energy, so counts and shares are approximate.", "A shell's centre is the mean energy of the middle 80% of its filled states, over all its element's atoms, and its marks are the means around their 10% and 90% points. Its count includes its share of the bonds, so a formally empty shell has one too.", "What a shell has below the lowest energy that is counted, as in the 2s bands of N, O and F, is left out, so its count can be short.", "Energies are from the valence-band top, and states are counted down to −12 eV, or −17 for Bi 6s and Ga 4s. A shell may have gaps between its marks, so its centre is a mean and needn't be a level. Weight in a distant band can pull a mark far out, and the centre too.", "The shares of the highest filled and the lowest empty state are means over any states that are degenerate with them. Those within 0.3 eV can differ, since a flatter band nearby can outweigh that state.", "The rest of the states lies in shells that aren't named, such as most elements' outer s, or in no orbital, as between the atoms.", "These states are calculated without spin–orbit coupling, which would split Bi 6p.", "The remaining notes are on the crystal's structure and ground state.", "With spin–orbit coupling a gap in r²SCAN is usually too narrow, so it needn't be nearer the real one than the gap without."], "caution": "The crystal's structure or ground state is in some doubt; see the notes after the results.", "values": {"filled_shells": {"Bi 6s": {"electrons_per_atom": 1.7, "centre_eV": -8.03, "lower_mark_eV": -9.7, "upper_mark_eV": -0.7}, "Bi 6p": {"electrons_per_atom": 1.3, "centre_eV": -3.32, "lower_mark_eV": -5.1, "upper_mark_eV": -1.1}, "Ga 4s": {"electrons_per_atom": 0.5, "centre_eV": -5.61, "lower_mark_eV": -6.9, "upper_mark_eV": -3.8}, "Ga 4p": {"electrons_per_atom": 0.7, "centre_eV": -3.66, "lower_mark_eV": -5.6, "upper_mark_eV": -1.8}, "O 2p": {"electrons_per_atom": 5.0, "centre_eV": -2.53, "lower_mark_eV": -5.5, "upper_mark_eV": -0.7}}, "shares_within_0.3_eV_of_the_valence_band_top_percent": {"O 2p": 75, "Bi 6s": 14, "Bi 6p": 7, "Ga 4p": 1, "the rest": 3}, "shares_within_0.3_eV_of_the_conduction_band_bottom_percent": {"Bi 6p": 58, "O 2p": 14, "Ga 4p": 5, "Ga 4s": 4, "Bi 6s": 2, "the rest": 16}, "shares_of_the_highest_filled_state_percent": {"O 2p": 76, "Bi 6s": 14, "Bi 6p": 8, "the rest": 2}, "shares_of_the_lowest_empty_state_percent": {"Bi 6p": 59, "O 2p": 14, "Ga 4s": 5, "Ga 4p": 4, "the rest": 17}}, "structure": {"cell": {"a": 7.29, "b": 5.192, "c": 8.456, "beta": 116.82}, "sites": [["Bi", "4e", 0.2073, 0.2255, 0.1151], ["Ga", "4e", 0.4, 0.7411, 0.485], ["O", "4e", 0.1462, 0.6293, 0.4669], ["O", "4e", 0.3239, 0.0815, 0.3893], ["O", "4e", 0.4812, 0.5512, 0.3365]], "relaxed_in": "r²SCAN", "starting_structure": "a calculated one from the Alexandria database"}, "ground_state": {"method": "r²SCAN", "program": "our DFT code", "energy_above_hull_meV_per_atom": 65, "magnetic_order": "none"}, "notes_on_the_results": {"notes": ["The remaining notes are on the crystal's structure and ground state.", "Another structure of this formula, a measured one (COD 4002370) in space group Pcca, lies 49 meV per atom below the crystal.", "Without spin–orbit coupling, a wide gap in r²SCAN of an oxide of Bi is typically within about 10% of the measured edge of absorption."]}, "run_times": {"this_property": ["Our DFT code, r²SCAN single point with density of states (20 atoms, 80 k-points, 792-point k-mesh for the density of states): 39 s on 16 vCPUs (AMD EPYC)."]}}